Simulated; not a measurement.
{"formula": "CsSrPS4", "space_group": "P2_1/m", "property": "spin–orbit splittings at the band edges", "method": {"name": "r²SCAN with spin–orbit coupling", "program": "dft", "known_error": "In our tests on 11 semiconductors with no atom heavier than tellurium, r²SCAN's split-off energies were typically 5% under the measured ones (in Carrier and Wei, arXiv:cond-mat/0403409), while its gaps are usually too narrow, and its spin splittings have had only one test against measurement (Sakano et al., arXiv:1205.3005)."}, "notes": ["The bands, and so the gap, were made self-consistent with spin–orbit coupling, with no atom moved.", "The crystal has an inversion, which with time reversal keeps every level twofold, so no band's spins are split.", "Coordinates of k are in the reciprocal axes of the conventional cell.", "The remaining notes are on the crystal's structure and ground state.", "The gap in r²SCAN+rVV10 is typically 20 to 30% too narrow, by our tests."], "values": {"r²SCAN_gap_without_the_coupling_eV": 2.91, "r²SCAN_gap_with_the_coupling_eV": 2.91, "valence_top_at": "zone-boundary point k = (0.5, 0, −0.5)", "conduction_bottom_at": "zone-boundary point k = (0.5, 0, 0)", "valence_spin_splitting_meV": 0, "valence_spin_splitting_coefficient_α_eV_Å": 0, "conduction_spin_splitting_meV": 0, "conduction_spin_splitting_coefficient_α_eV_Å": 0}, "structure": {"cell": {"a": 6.367, "b": 6.782, "c": 9.587, "beta": 110.55}, "sites": [["Cs", "2e", 0.1824, 0.25, 0.4154], ["Sr", "2e", 0.28, 0.25, 0.9664], ["P", "2e", 0.6758, 0.25, 0.8071], ["S", "2e", 0.851, 0.25, 0.0332], ["S", "2e", 0.8805, 0.25, 0.6862], ["S", "4f", 0.5257, 0.5058, 0.2368]], "relaxed_in": "r²SCAN+rVV10", "starting_structure": "a calculated one from the Alexandria database"}, "ground_state": {"method": "r²SCAN+rVV10", "program": "dft", "energy_above_hull_meV_per_atom": 0, "magnetic_order": "none"}, "notes_on_the_results": {"notes": ["Without the coupling, neither edge is a threefold level that lies clear of the other bands, so no split-off energy is given."]}, "run_times": {"this_property": ["r²SCAN single point, 2 runs (14 atoms): 26 s (24 k-points) and 45 s (96 k-points) on 4 vCPUs (Intel Xeon).", "r²SCAN single point with band energies, 2 runs (14 atoms, 24 k-points): 8 s (bands at 85 k-points) and 13 s (bands at 48 k-points) on 16 vCPUs.", "r²SCAN+SOC single point with band energies (14 atoms, 24 k-points, with a search for the band edges over many further k-points): 20 s on 16 vCPUs (Intel Xeon).", "Together these used 16 vCPU-minutes."]}}